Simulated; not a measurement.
{"formula": "PdPtIn2", "space_group": "P4/mmm", "property": "electric field gradients and quadrupole couplings", "method": {"name": "r²SCAN", "program": "our DFT code", "known_error": "These runs use's own PAW data, which differ from the ground state's."}, "notes": ["The gradients are for atoms at rest. Vzz is the tensor's principal value of largest size. A coupling is the size of eQVzz/h, for the isotope's tabulated quadrupole moment Q (Stone, IAEA, INDC(NDS)-0833, 2021).", "Spin–orbit coupling is left out, which can move the gradients at and beside Pt and In. In our tests it moved some heavy elements' by next to nothing, and Bi's in Bi₂Se₃ by over half.", "We haven't compared a gradient at Pt with measurement, so the known error doesn't cover it."], "caution": "Some of these results are doubtful; see the notes after them.", "values": {"sites": {"Pd": {"Vzz_1e21_V_per_m2": 1.02, "asymmetry": 0.0, "isotope": "105Pd", "quadrupole_coupling_size_MHz": 16.3, "highest_NQR_line_MHz": 4.88}, "Pt": {"Vzz_1e21_V_per_m2": 3.35, "asymmetry": 0.0, "Vzz_axis": "along c"}, "In": {"Vzz_1e21_V_per_m2": 2.09, "asymmetry": 0.75, "isotope": "115In", "quadrupole_coupling_size_MHz": 39.0, "highest_NQR_line_MHz": 6.19}}}, "structure": {"cell": {"a": 4.584, "c": 3.342}, "sites": [["Pd", "1a", 0, 0, 0], ["Pt", "1c", 0.5, 0.5, 0], ["In", "2e", 0, 0.5, 0.5]], "relaxed_in": "r²SCAN", "starting_structure": "a calculated one from the Alexandria database"}, "ground_state": {"method": "r²SCAN", "program": "our DFT code", "energy_above_hull_meV_per_atom": 82, "magnetic_order": "none"}, "notes_on_the_results": {"notes": ["At Pt, a coarser mesh of k-points changes the gradient by 8%.", "By Löwdin's projections in our DFT code, Pt's d orbitals hold 9.18 electrons, and dxy + dx²−y² − (dxz + dyz)/2 − dz² is −0.01, with z along the axis of Vzz. These counts move charge from anions to cations, so they compare only between sites with like neighbours, and to about 0.03 electron. A positive imbalance makes Vzz more positive, but uneven p orbitals, which aren't counted, often outweigh it.", "The gradient at Pd and Pt is what is left of large parts that cancel. In our repeats of gradients over 0.3 × 10²¹ V/m² that passed our other checks, our DFT code's and VASP's sizes differed by over a quarter at 3 of 36 sites of Pd.", "At Pd and In, a coarser mesh of k-points may change the gradient by up to a quarter, or by 0.04 × 10²¹ V/m² where it is small."]}, "run_times": {"this_property": ["Our DFT code, r²SCAN single point with electric field gradients (4 atoms, 13,872 k-points): 2.1 min on 4 vCPUs (Intel Xeon).", "Our DFT code, r²SCAN single point with electric field gradients on a coarser k-mesh as a check (4 atoms, 5,408 k-points): 19 s on 4 vCPUs (Intel Xeon).", "Our DFT code, r²SCAN single point (4 atoms, 3,146 k-points): 43 s on 4 vCPUs (Intel Xeon).", "Together these used 13 vCPU-minutes."]}}